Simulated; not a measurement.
{"formula": "MgNiPt2O6", "space_group": "Cmmm", "property": "effective masses", "method": {"name": "r²SCAN+U without spin–orbit coupling or phonons, as the bare bands' conductivity masses, averaged over each edge's carriers at 300 K", "program": "The DFT code and BoltzTraP2 26.3.1", "known_error": "We have no test on the edges of a gap that may lie between d levels, whose masses depend strongly on the functional and the U."}, "notes": ["A carrier's mass is the harmonic mean over directions.", "The distance to the next band is the least at one k-point, among the states within 0.1 eV of the edge.", "Coordinates of k are in the reciprocal axes of the conventional cell.", "The remaining notes are on the crystal's structure and ground state.", "In a compound of low-spin Fe, Co or Ni without moments, the gap in r²SCAN+U can be too wide as well as too narrow."], "caution": "Some of these results are doubtful; see the notes after them.", "values": {"electron_mass_mₑ": 1.9, "electron_masses_by_direction_mₑ": {"along c": 1.3, "along b": 1.7, "along a": 5.1}, "electron_density_of_states_mass_mₑ": 4.1, "effective_density_of_conduction_states_at_300_K_per_cm3": 2.1e+20, "conduction_bottom_at": "near k = (0, 1, 0.33)", "distance_to_the_next_conduction_band_eV": 0.06, "hole_mass_mₑ": 2.5, "hole_masses_by_direction_mₑ": {"along c": 0.92, "along b": 14, "along a": 34}, "hole_density_of_states_mass_mₑ": 8.2, "effective_density_of_valence_states_at_300_K_per_cm3": 5.9e+20, "valence_top_at": "zone-boundary point k = (0, 1, 0.5)", "distance_to_the_next_valence_band_eV": 0.21}, "structure": {"cell": {"a": 6.905, "b": 9.739, "c": 3.148}, "sites": [["Mg", "2a", 0, 0, 0], ["Ni", "2b", 0.5, 0, 0], ["Pt", "4f", 0.25, 0.25, 0.5], ["O", "4j", 0, 0.1436, 0.5], ["O", "8p", 0.1988, 0.3744, 0]], "relaxed_in": "r²SCAN+U (U = 2.4 eV on Ni)", "starting_structure": "a calculated one, made by putting other elements into a structure from the Materials Project or the Crystallography Open Database and relaxing it with the learned potential PET-OMat"}, "ground_state": {"method": "r²SCAN+U", "program": "dft", "energy_above_hull_meV_per_atom": 16, "magnetic_order": "none"}, "notes_on_the_results": {"notes": ["The gap of these bands, 1.53 eV, is well under HSE06's with spin–orbit coupling, 2.69, but HSE06 can overstate the gaps of such compounds, so either may be the nearer."]}, "run_times": {"this_property": ["r²SCAN+U single point with band energies, 3 runs (10 atoms, 384 k-points): from 16 s (bands at 1 k-point) to 24 s (bands at 90 k-points) on 4 vCPUs (AMD EPYC), summing to 58 s.", "r²SCAN+U single point with band energies, 4 runs (10 atoms, 384 k-points): from 9 s (bands at 249 k-points) to 12 s (bands at 320 k-points) on 16 vCPUs (AMD EPYC), summing to 43 s.", "BoltzTraP2, band interpolation and Boltzmann transport (10 atoms, 5 bands, 633 irreducible k-points): 39 s on 4 vCPUs (AMD EPYC).", "Together these used 18 vCPU-minutes."]}}